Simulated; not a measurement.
{"property": "core-level binding energies and their shifts (XPS)", "surface": "bare NiSi(010), in the setting Pnma, whose b is the shortest axis", "species": "GeCl4 (germanium tetrachloride), adsorbed whole. 2 of its Cl are each bonded to 1 Ni of the surface; 1 of its Cl is bonded to 1 Si of the surface; its Ge is bonded to 1 Si of the surface.", "structure_from": "r²SCAN+rVV10 in our DFT code relaxed it, after a search with a learned potential. It's the lowest structure found in which the adsorbate stays whole, but the search also met a lower product of a reaction. In that functional it lies at -2.71 eV from the clean slab and the free adsorbate.", "series": ["Core levels after adsorption of the compounds MCl4 on bare NiSi(010), in the setting Pnma, whose b is the shortest axis, changing the central atom M", "Core levels after adsorption of GeCl4 on bare silicides and aluminides, changing the compound"], "slab": "The slab was cut from the bulk crystal, with 5 atomic layers. The lowest 2 are held at the bulk's places. Here its cell has 40 Ni, 40 Si, Ge and 4 Cl in all, on 1.13 nm², which makes 0.89 of the added species per nm². This five-layer slab takes a (1×2) distortion of up to 0.5 Å, which is calculated and not a measured one, and an adsorbate can change it. The clean face is metastable, as a rearranged form of a slab of 80 atoms lies about 0.1 eV lower in r²SCAN+rVV10.", "definition": "A binding energy is the energy that takes one electron out of that atom's core shell, with the other electrons relaxed and the nuclei held, as in the main line of an X-ray photoelectron spectrum (XPS). It counts from the Fermi level. For a shift from a gas, the clean face's work function is added. A shift is this line less the other, so that a positive one is a higher binding energy. Its initial-state part is the change in the depth of the shell's Kohn–Sham level without a hole, and its final-state part is the rest, which is negative where the hole is better screened. Satellites, multiplets and vibrations are left out.", "method": "Plane-wave PAW DFT in VASP 6.6.1, in r²SCAN, RPBE and PBEsol, all on that one structure, with a cutoff of 450 eV, real-space projectors, Gaussian smearing of 0.15 eV, a shifted 3×3 mesh, and the Coulomb kernel cut off across the vacuum. The PAW files are Ni, Si_GW, Ge_d and Cl_GW. Each energy is the difference of two self-consistent total energies, with and without the hole (ΔSCF). The hole is spherical and has no spin, and the rest of the core is frozen. The runs have no spin. The electron goes to the Fermi level. Our own classical correction, for a charge and its mirror image with the calculated dipole, takes out the repulsion of the hole's periodic images. Ge's 3d shell is in the valence, so a hole in its 3p shell stands in for one in 3d. Charges are Bader's, from critic2, and count the hole's own. They're only a rough guide to a shift, since a hole makes its atom's basin swell, and the border between two atoms of one element moves easily. So a species' gain of Bader electrons overstates what the hole draws from the slab, most of all where its atom is bonded to the surface. A bond here is a distance within about 0.4 Å of the sum of two covalent radii.", "scale": "The calculation gives only differences, so each functional is made to match one measured line of each element, which no shift depends on: Ge 3d5/2 at 36.85 eV in GeH4 gas (our estimate from the unresolved doublet's 36.9 eV in Perry and Jolly, 1973, on a later calibration); Cl 2p3/2 at 207.39 eV in HCl gas (as given by Beach, 1985); Ni 2p3/2 at 852.8 eV from the Fermi level in NiAl (as given by Hsu et al., 1988); Si 2p3/2 at 107.1 eV in SiH4 gas (our estimate from the 107.3 eV that Ozaki et al., 2016 give for Si 2p, which we take for the doublet's centre).", "known_errors": "Our lab check was on faces of metals, clean and with atoms or small molecules. r²SCAN missed 19 measured shifts of the substrate's own top atoms by 0.07 eV on average, or 20% of their mean size (RPBE by 0.06 eV and PBEsol by 0.06 eV), and by 0.1 at most, and had the right sign in 15 of the 15 of 0.2 eV or more. It missed 34 binding energies by 0.20 eV on average, or 0.05% (RPBE by 0.26 eV and PBEsol by 0.27 eV), and by 0.7 at most. In a change of those from one species or surface to another it missed by 0.29 eV, or 23% of the changes' mean size. That met our own marks. It had no case like this one, with such a species on this sort of substrate, so these values' errors may be larger. The scale of Ni is set in a metallic crystal, and carries over to other materials less well. On such scales r²SCAN's binding energies of gases were off from measurements by -0.1 to +0.1 eV for Sn, -1.2 to -0.3 eV for Ti, -1.1 to -0.3 eV for Cr, +0.3 to +0.4 eV for Fe and +0.2 to +0.9 eV for Co (at most 0.3%), and no other element was tested. A distance between such a line and another element's has that error too, and shifts between like compounds should be surer. On the molecules by which we chose the PAW files, r²SCAN's shifts differed on average from those of all-electron PySCF, whose whole core relaxes, by 0.04 eV for Ge (1%; 5 molecules; 0.10 eV in the final-state part alone), 0.09 eV for Cl (3%; 7 molecules; 0.03 eV in the final-state part alone), 0.08 eV for Ni (8%; 3 molecules; 0.23 eV in the final-state part alone) and 0.18 eV for Si (7%; 6 molecules; 0.11 eV in the final-state part alone). In tests on Al, Cu or Ru, a line moved by 0.02 eV on average and 0.07 at most with the holes twice as far apart, at the same coverage (6 holes, in PBEsol); by 0.01 eV on average and 0.02 at most with a finer k-mesh (6 holes, in PBEsol); by 0.04 eV on average and 0.14 at most with a cutoff of 600 eV and exact projectors (6 holes, in r²SCAN). At the top of a tall species the holes' distance moved one by 0.11 eV. No thicker slab of a metal was tested. No shift of a surface species from a free molecule was checked against measurements, and such a one also has the error of the face's vacuum level. The lines are for this coverage, and include the field of the species in the other cells. In three PBEsol tests outside metals, a quarter of the coverage moved a line by 0.14 to 0.37 eV, or 14 to 27% of the species' change to the vacuum level. A line also depends on its structure: bonds 0.02 Å shorter moved one molecule's Hf 4f by 0.22 eV.", "doubts_on_the_structure": ["It counts as whole, but has 1 Ge–Cl bond stretched by over 18%, and so has gone part of the way to a reaction."], "substrate": {"about": "Its own lines are of a hole in a supercell of 96 atoms of the bulk crystal, at the slab's calculated lattice. The scales' crystals have lattices of their own, so even a pure metal's line can differ a little from the one that sets its scale.", "binding_energy_eV": {"Ni 2p3/2": {"r²SCAN": 853.74, "RPBE": 853.68, "PBEsol": 853.66}, "Si 2p3/2": {"r²SCAN": 99.57, "RPBE": 99.68, "PBEsol": 99.77}}, "clean_face's_work_function_eV": {"r²SCAN": 4.72, "RPBE": 4.54, "PBEsol": 4.73}, "work_function_with_the_species_in_r²SCAN_eV": 5.26}, "lines": [{"line": "Ge 3d5/2", "atom": "Ge1", "which_is": "Ge in GeCl4, bonded to 4 Cl, and to Si of the surface", "atoms_like_it_with_itself": 1, "bond_lengths_ang": {"Cl": [2.15, 2.47, 2.48, 2.55], "surface Si": [2.51]}, "height_over_the_clean_face's_outermost_heavy_atom_ang": 2.2, "binding_energy_eV": {"r²SCAN": 30.44, "RPBE": 30.44, "PBEsol": 30.39}, "shifts": [{"from": "free GeCl4's Ge bonded to 4 Cl", "eV": {"r²SCAN": -4.26, "RPBE": -4.24, "PBEsol": -4.14}, "initial-state_part_in_r²SCAN_eV": -1.21, "final-state_part_in_r²SCAN_eV": -3.05}], "in_r²SCAN": {"bader_charge_without_and_with_the_hole_e": [1.1, 1.0], "species'_gain_of_bader_electrons_with_the_hole": 0.93, "correction_for_the_hole's_images_already_included_eV": 0.0}}, {"line": "Cl 2p3/2", "atom": "Cl2", "which_is": "Cl in GeCl4, bonded to Ge, and to Si of the surface", "atoms_like_it_with_itself": 1, "bond_lengths_ang": {"Ge": [2.48], "surface Si": [2.23]}, "height_over_the_clean_face's_outermost_heavy_atom_ang": 2.0, "binding_energy_eV": {"r²SCAN": 199.13, "RPBE": 199.09, "PBEsol": 199.11}, "shifts": [{"from": "free GeCl4's Cl bonded to Ge", "eV": {"r²SCAN": -2.67, "RPBE": -2.78, "PBEsol": -2.66}, "initial-state_part_in_r²SCAN_eV": 0.21, "final-state_part_in_r²SCAN_eV": -2.88}], "in_r²SCAN": {"bader_charge_without_and_with_the_hole_e": [-0.65, -0.07], "species'_gain_of_bader_electrons_with_the_hole": 0.57, "correction_for_the_hole's_images_already_included_eV": -0.01}}, {"line": "Cl 2p3/2", "atom": "Cl3", "which_is": "Cl in GeCl4, bonded to Ge, and to Ni of the surface", "atoms_like_it_with_itself": 2, "bond_lengths_ang": {"Ge": [2.55], "surface Ni": [2.3]}, "height_over_the_clean_face's_outermost_heavy_atom_ang": 2.1, "binding_energy_eV": {"r²SCAN": 197.9, "RPBE": 197.94, "PBEsol": 197.99}, "shifts": [{"from": "free GeCl4's Cl bonded to Ge", "eV": {"r²SCAN": -3.9, "RPBE": -3.93, "PBEsol": -3.78}, "initial-state_part_in_r²SCAN_eV": -1.08, "final-state_part_in_r²SCAN_eV": -2.82}], "in_r²SCAN": {"bader_charge_without_and_with_the_hole_e": [-0.57, -0.02], "species'_gain_of_bader_electrons_with_the_hole": 0.56, "range_of_the_like_atoms'_initial-state_shifts_from_this_one_eV": [0.0, 0.09], "correction_for_the_hole's_images_already_included_eV": -0.02}}, {"line": "Cl 2p3/2", "atom": "Cl4", "which_is": "Cl in GeCl4, bonded to Ge", "atoms_like_it_with_itself": 1, "bond_lengths_ang": {"Ge": [2.15]}, "height_over_the_clean_face's_outermost_heavy_atom_ang": 4.3, "doubt": "The hole draws much of an electron from the slab, although it lies over 4 Å above the surface. That state may be weak in a spectrum, whose main line would then lie higher.", "binding_energy_eV": {"r²SCAN": 198.67, "RPBE": 198.65, "PBEsol": 198.64}, "shifts": [{"from": "free GeCl4's Cl bonded to Ge", "eV": {"r²SCAN": -3.14, "RPBE": -3.22, "PBEsol": -3.13}, "initial-state_part_in_r²SCAN_eV": -0.77, "final-state_part_in_r²SCAN_eV": -2.37}], "in_r²SCAN": {"bader_charge_without_and_with_the_hole_e": [-0.49, 0.06], "species'_gain_of_bader_electrons_with_the_hole": 0.68, "correction_for_the_hole's_images_already_included_eV": -0.09}}, {"line": "Ni 2p3/2", "atom": "Ni5", "which_is": "surface Ni bonded to 4 Si, and to Cl of the species", "atoms_like_it_with_itself": 2, "bond_lengths_ang": {"Si": [2.26, 2.26, 2.33, 2.36], "species Cl": [2.3]}, "height_over_the_clean_face's_outermost_heavy_atom_ang": 0.2, "binding_energy_eV": {"r²SCAN": 852.88, "RPBE": 852.85, "PBEsol": 852.85}, "shifts": [{"from": "the substrate's own line", "eV": {"r²SCAN": -0.86, "RPBE": -0.83, "PBEsol": -0.81}, "initial-state_part_in_r²SCAN_eV": -0.79, "final-state_part_in_r²SCAN_eV": -0.07}], "in_r²SCAN": {"bader_charge_without_and_with_the_hole_e": [-0.29, 0.06], "correction_for_the_hole's_images_already_included_eV": 0.0}}, {"line": "Si 2p3/2", "atom": "Si6", "which_is": "surface Si bonded to 4 Ni and Si, and to Ge of the species", "atoms_like_it_with_itself": 1, "bond_lengths_ang": {"Ni": [2.25, 2.35, 2.37, 2.4], "Si": [2.47], "species Ge": [2.51]}, "height_over_the_clean_face's_outermost_heavy_atom_ang": 0.0, "binding_energy_eV": {"r²SCAN": 99.42, "RPBE": 99.5, "PBEsol": 99.62}, "shifts": [{"from": "the substrate's own line", "eV": {"r²SCAN": -0.14, "RPBE": -0.18, "PBEsol": -0.14}, "initial-state_part_in_r²SCAN_eV": -0.1, "final-state_part_in_r²SCAN_eV": -0.04}], "in_r²SCAN": {"bader_charge_without_and_with_the_hole_e": [0.37, -0.46], "correction_for_the_hole's_images_already_included_eV": 0.0}}, {"line": "Si 2p3/2", "atom": "Si7", "which_is": "surface Si bonded to 4 Ni and Si, and to Cl of the species", "atoms_like_it_with_itself": 1, "bond_lengths_ang": {"Ni": [2.26, 2.35, 2.39, 2.41], "Si": [2.42], "species Cl": [2.23]}, "height_over_the_clean_face's_outermost_heavy_atom_ang": 0.0, "binding_energy_eV": {"r²SCAN": 99.97, "RPBE": 100.03, "PBEsol": 100.14}, "shifts": [{"from": "the substrate's own line", "eV": {"r²SCAN": 0.41, "RPBE": 0.36, "PBEsol": 0.37}, "initial-state_part_in_r²SCAN_eV": 0.34, "final-state_part_in_r²SCAN_eV": 0.07}], "in_r²SCAN": {"bader_charge_without_and_with_the_hole_e": [0.7, -0.08], "correction_for_the_hole's_images_already_included_eV": 0.0}}], "agreement_of_the_functionals": {"shifts_whose_sign_they_agree_on": 7, "shifts_whose_sign_they_disagree_on": 0, "their_mean_span": "0.09 eV, or 4% of the shifts' mean size"}, "clean_face's_top_atoms'_binding_energies_in_r²SCAN_eV": ["Si bonded to 4 Ni and Si, 0.0 Å deep: 98.99", "Ni bonded to 4 Si, 0.0 Å deep: 852.90", "Si bonded to 5 Ni, 0.0 Å deep: 99.49", "Ni bonded to 5 Si, 0.1 Å deep: 852.82", "Ni bonded to 6 Si, 1.4 Å deep: 853.49", "Si bonded to 6 Ni and Si, 1.7 Å deep: 99.35", "Ni bonded to 6 Si, 2.0 Å deep: 853.55"], "structure": {"about": "In Å, with z along the outward normal. The atoms with lines are numbered, and the rest of the species and the slab's nearest atoms follow.", "cell_ang": [[10.179, 0.0, 0.0], [0.0, 11.095, 0.0], [0.0, 0.0, 21.0]], "atoms": ["Ge1 0.00 0.00 0.00", "Cl2 2.13 -1.26 -0.16", "Cl3 -0.92 -2.38 -0.06", "Cl4 -0.55 0.19 2.07", "Ni5 2.30 2.36 -1.97", "Si6 -1.01 0.80 -2.16", "Si7 1.54 -1.96 -2.19", "Cl 1.55 1.92 0.16", "Ni -2.70 2.29 -2.16", "Si 3.26 3.23 -3.82", "Ni -0.22 -3.36 -2.01", "Si 4.00 0.92 -2.33", "Si 0.91 1.42 -3.58", "Ni -2.59 -0.28 -3.51", "Ni 2.41 -4.14 -2.33", "Si 1.59 4.59 -2.28", "Ni -0.03 -0.81 -3.58", "Ni -0.19 3.05 -2.30", "Ni 2.47 -0.27 -3.64", "Si 3.43 -2.48 -3.61", "Ni 4.96 3.03 -2.34", "Si 0.73 -4.29 -3.83", "Si -1.76 3.24 -3.90", "Si -1.00 0.27 -5.38", "Si 1.53 -1.37 -5.41", "Ni -2.72 -4.12 -2.32", "Si -3.58 -1.94 -2.23", "Si -1.61 -2.50 -3.61", "Ni 2.39 1.79 -5.43", "Si -4.16 1.38 -3.60"]}, "run_times": ["the ground state of a slab in VASP, in PBEsol and then RPBE and then r²SCAN (85 atoms): 1,580 s on 16 vCPUs (AMD EPYC).", "a core hole of a slab in VASP, in PBEsol and then RPBE and then r²SCAN, 7 runs (85 atoms): 1,225 to 2,248 s each on 16 vCPUs (AMD EPYC, Intel Xeon)."]}